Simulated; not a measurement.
{"formula": "CrRu2Ir", "space_group": "P4/mmm", "property": "orbital make-up of the electronic states", "method": {"name": "r²SCAN, with Löwdin's projections of the states", "program": "our DFT code", "known_error": "In our tests on 61 crystals, our DFT code and VASP agreed within 0.05 eV on a centre and 1 point on a share nine times in ten, but another choice of orbitals often changes a share by 10 to 60% of itself, and typically moves a centre by 0.1 eV, or by 0.3 for an early metal's d and 0.7 for a metal's p."}, "notes": ["Our DFT code projects the states on free atoms' orbitals, made orthogonal by Löwdin's method, and our own script averages over energy, so counts and shares are approximate.", "A shell's centre is the mean energy of the middle 80% of its filled states, over all its element's atoms, and its marks are the means around their 10% and 90% points. Its count includes its share of the bonds, so a formally empty shell has one too.", "Energies are from the Fermi level, and states are counted down to −12 eV, or −17 for Cr 3d. A shell may have gaps between its marks, so its centre is a mean and needn't be a level. Weight in a distant band can pull a mark far out, and the centre too.", "Densities of states are of both spins, and are converged to about 5%, except beside narrow peaks and in dips. Those at the Fermi level are averaged over about 0.1 eV, so beside a steep edge they take in its tail.", "The rest of the states lies in shells that aren't named, such as most elements' outer s, or in no orbital, as between the atoms. Most metals' empty p shells aren't projected on, so their neighbours' counts and shares take in part of that weight.", "These states are calculated without spin–orbit coupling, which would split Ir 5d.", "The remaining notes are on the crystal's structure and ground state.", "r²SCAN puts the magnetic metals Cr, Fe and Co too low in energy beside many of their compounds, so one that has been made can seem unstable, most of all where that element is among its competing phases.", "The magnetic orders were compared without spin–orbit coupling, which is strong on Ru, and can change which is lowest.", "r²SCAN can give a metal moments that are too large, or that the real one lacks, and can choose the wrong order."], "values": {"filled_shells": {"Cr 3d": {"electrons_per_atom": 4.9, "centre_eV": -2.27, "lower_mark_eV": -5.1, "upper_mark_eV": -0.5}, "Ru 4d": {"electrons_per_atom": 7.2, "centre_eV": -3.03, "lower_mark_eV": -5.5, "upper_mark_eV": -0.7}, "Ir 5d": {"electrons_per_atom": 7.8, "centre_eV": -3.54, "lower_mark_eV": -5.6, "upper_mark_eV": -1.0}}, "states_at_the_fermi_level_per_eV_per_atom": 1.18, "mean_states_per_eV_per_atom_in_ranges_from_the_fermi_level": {"−1.5 to 0 eV": 1.16, "−0.3 to 0 eV": 1.07, "0 to 0.3 eV": 0.94, "0 to 1.5 eV": 0.85}, "shares_at_the_fermi_level_percent": {"Ru 4d": 50, "Cr 3d": 24, "Ir 5d": 14, "the rest": 13}, "states_at_the_fermi_level_per_eV_per_atom_of_its_element": {"Cr 3d": 1.11, "Ru 4d": 1.17, "Ir 5d": 0.66}}, "structure": {"cell": {"a": 3.782, "c": 3.819}, "sites": [["Cr", "1a", 0, 0, 0], ["Ru", "2e", 0, 0.5, 0.5], ["Ir", "1c", 0.5, 0.5, 0]], "relaxed_in": "r²SCAN", "starting_structure": "a calculated one from the Alexandria database"}, "ground_state": {"method": "r²SCAN", "program": "our DFT code", "energy_above_hull_meV_per_atom": 87, "magnetic_order": "ferrimagnetic"}, "notes_on_the_results": {"notes": ["Within 1.5 eV of the Fermi level the density of states, per eV and atom and averaged over about 0.1 eV, is highest (1.54) at −0.95 eV. Within 1.5 eV of the Fermi level it is lowest (0.65) at +0.40 eV."]}, "run_times": {"this_property": ["Our DFT code, r²SCAN single point with density of states (4 atoms, 9×9×9 k-mesh, 17×17×17 k-mesh for the density of states, spin-polarised): 21 s on 4 vCPUs (AMD EPYC)."]}}